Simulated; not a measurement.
{"formula": "Hf4Ni3Cu", "space_group": "Pmm2", "property": "electric field gradients and quadrupole couplings", "method": {"name": "r²SCAN", "program": "our DFT code", "known_error": "In our tests on 74 crystals, 83 quadrupole couplings of various elements lay typically 10% from the measured ones, and within 25% four times in five, though small ones can be far off."}, "notes": ["The gradients are for atoms at rest. Vzz is the tensor's principal value of largest size. A coupling is the size of eQVzz/h, for the isotope's tabulated quadrupole moment Q (Stone, IAEA, INDC(NDS)-0833, 2021). A site's number counts its element's sites in the structure's order.", "Spin–orbit coupling is left out, which can move the gradients at and beside Hf. In our tests it moved some heavy elements' by next to nothing, and Bi's in Bi₂Se₃ by over half."], "caution": "Some of these results are doubtful; see the notes after them.", "structure": {"cell": {"a": 3.226, "b": 4.08, "c": 9.868}, "sites": [["Hf", "1a", 0, 0, 0], ["Hf", "1b", 0, 0.5, 0.2875], ["Hf", "1c", 0.5, 0, 0.5038], ["Hf", "1d", 0.5, 0.5, 0.7776], ["Ni", "1a", 0, 0, 0.7255], ["Ni", "1b", 0, 0.5, 0.5585], ["Ni", "1c", 0.5, 0, 0.223], ["Cu", "1d", 0.5, 0.5, 0.0633]], "relaxed_in": "r²SCAN", "starting_structure": "a calculated one from the Alexandria database"}, "values": {"sites": {"Hf1": {"Vzz_1e21_V_per_m2": -7.52, "asymmetry": 0.16, "isotope": "177Hf", "quadrupole_coupling_size_MHz": 613, "highest_NQR_line_MHz": 131}, "Hf2": {"Vzz_1e21_V_per_m2": 5.41, "asymmetry": 0.67, "isotope": "177Hf", "quadrupole_coupling_size_MHz": 441, "highest_NQR_line_MHz": 90.1}, "Hf3": {"Vzz_1e21_V_per_m2": 4.14, "asymmetry": 0.61, "isotope": "177Hf", "quadrupole_coupling_size_MHz": 337, "highest_NQR_line_MHz": 69.5}, "Hf4": {"Vzz_1e21_V_per_m2": 2.19, "asymmetry": 0.69, "isotope": "177Hf", "quadrupole_coupling_size_MHz": 178, "highest_NQR_line_MHz": 36.3}, "Ni1": {"Vzz_1e21_V_per_m2": 4.29, "asymmetry": 0.27, "isotope": "61Ni", "quadrupole_coupling_size_MHz": 16.8, "highest_NQR_line_MHz": 8.51}, "Ni2": {"Vzz_1e21_V_per_m2": 4.71, "asymmetry": 0.2, "isotope": "61Ni", "quadrupole_coupling_size_MHz": 18.4, "highest_NQR_line_MHz": 9.28}, "Ni3": {"Vzz_1e21_V_per_m2": 5.15, "asymmetry": 0.13, "isotope": "61Ni", "quadrupole_coupling_size_MHz": 20.2, "highest_NQR_line_MHz": 10.1}, "Cu": {"Vzz_1e21_V_per_m2": 6.06, "asymmetry": 0.09, "Vzz_axis": "along a", "isotope": "63Cu", "quadrupole_coupling_size_MHz": 32.2, "highest_NQR_line_MHz": 16.1}}}, "ground_state": {"method": "r²SCAN", "program": "our DFT code", "energy_above_hull_meV_per_atom": 19, "magnetic_order": "none"}, "notes_on_the_results": {"notes": ["By Löwdin's projections, Cu's d orbitals hold 9.59 electrons, and dxy + dx²−y² − (dxz + dyz)/2 − dz² is −0.02, with z along the axis of Vzz. These counts move charge from anions to cations, so they compare only between sites with like neighbours, and to about 0.03 electron. A positive imbalance makes Vzz more positive, but uneven p orbitals, which aren't counted, often outweigh it.", "The gradient at Ni1, Ni2 and Ni3 is less sure than the known error says. In our repeats of gradients over 0.3 × 10²¹ V/m² that passed our other checks, our DFT code's and VASP's sizes differed by over a quarter at 17 of 48 sites of Ni and 12 of 44 of Ir, against 4% of all others.", "At Hf1, Hf2, Hf3, Hf4, Ni1, Ni2 and Ni3, a coarser mesh of k-points may change the gradient by up to a quarter, or by 0.04 × 10²¹ V/m² where it is small."]}, "run_times": {"this_property": ["Our DFT code, r²SCAN single point with electric field gradients, 2 runs (8 atoms): 52 s (1,440 k-points) and 76 s (3,060 k-points) on 16 vCPUs (AMD EPYC).", "Our DFT code, r²SCAN single point (8 atoms, 672 k-points): 2.0 min on 4 vCPUs (AMD EPYC).", "Together these used 42 vCPU-minutes."]}}